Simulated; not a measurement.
{"formula": "Cs2CrCl4", "space_group": "I4/mmm", "property": "magnetic ordering temperature, exchange couplings and magnons", "method": {"name": "r²SCAN linear response, with a classical Monte Carlo", "program": "The DFT code and UppASD 6.0.2"}, "notes": ["These values belong to the calculated collinear order, which may well not be the real one, and another order would have others.", "The spins are turned slightly, with all the electrons free to relax, and the energy is mapped on E = −Σ J e·e over pairs of unit vectors, so a positive J favours parallel spins.", "The response leaves out the U with which the crystal was relaxed.", "The Curie–Weiss temperature is much rougher than an ordering temperature, and can have the wrong sign where couplings compete.", "A coupling's neighbours are the number of such pairs that an atom of its first site has, on average.", "The remaining notes are on the crystal's structure and ground state.", "A real form can lie above another if it is made at high pressure or temperature. DFT can also misrank two forms, as r²SCAN puts rutile above anatase, and hcp Co above bcc.", "r²SCAN+U+rVV10 can choose the wrong magnetic order, or give one to a crystal that really has none."], "caution": "Some of these results are doubtful; see the notes after them.", "values": {"curie_temperature_K": 233, "mean_field_temperature_K": 525, "curie_weiss_temperature_K": 525, "model_keeps_the_order": true, "magnon_bandwidth_meV": 132, "spin_wave_stiffness_meV_Å2": 83, "exchange_stiffness_pJ_per_m": 0.62, "mean_spins_with_what_they_induce_μB": {"Cr": 4.0}, "chief_couplings": [{"pair": "Cr–Cr", "distance_Å": 5.11, "neighbours": 4, "J_meV": 33.1}, {"pair": "Cr–Cr", "distance_Å": 7.23, "neighbours": 4, "J_meV": 0.9}, {"pair": "Cr–Cr", "distance_Å": 8.99, "neighbours": 8, "J_meV": 0.02}, {"pair": "Cr–Cr", "distance_Å": 10.23, "neighbours": 4, "J_meV": 0.09}]}, "measured": ["Measured: Curie temperature 58 K (K2NiF4 type, approximate)."], "structure": {"cell": {"a": 5.114, "c": 16.462}, "sites": [["Cs", "4e", 0, 0, 0.3576], ["Cr", "2a", 0, 0, 0], ["Cl", "4c", 0, 0.5, 0], ["Cl", "4e", 0, 0, 0.1474]], "relaxed_in": "r²SCAN+U+rVV10 (U = 1 eV on Cr)", "starting_structure": "a calculated one from the Materials Project"}, "ground_state": {"method": "r²SCAN+U+rVV10", "program": "dft", "energy_above_hull_meV_per_atom": 15, "magnetic_order": "ferromagnetic", "kind_of_order_is_decided_in_this_method": false}, "notes_on_the_results": {"notes": ["An oxide or a halide without a gap is often a false metal, whose couplings can be far from the real crystal's.", "In this calculation it is a metal.", "All of one atom's couplings add up to: Cr +136 meV. The model fades them out between 12 and 24 Å, and each sum is of the faded ones, though the chief couplings are given whole.", "In the model this order is stable against every small turn, so no spiral, canting or other order lies lower.", "In one direction its order has next to no stiffness, since its layers or chains are hardly coupled or since couplings cancel, and a lone layer or chain of such spins never quite orders. So the Monte Carlo's figure is only an estimate: the temperature at which the order spreads across the finite sample that was simulated, or across one of its layers. Whether and where the real crystal orders would depend on its anisotropy and on quantum fluctuations, which are left out.", "The magnons are from linear spin-wave theory without anisotropy. Their stiffness is the geometric mean of three principal values that run from 2.8 to 450 meV Å². The higher magnons would be broadened by the electrons' spin flips.", "The response is on a k-mesh of 512 points, with a smearing of 0.1 eV.", "A metal's distant couplings converge slowly. In our test on 142 metals of up to 16 atoms, by the force theorem, a k-mesh 1.5 times as fine, with the couplings faded out by 36 Å, changed the mean-field temperature by a median 1%. It changed those stiffnesses and magnon speeds that we would give as values by a median 3%, and one in ten by over 14%, and it reversed the order's stability against small turns in 9 of the metals.", "The remaining notes are on the crystal's structure and ground state.", "The crystal lies 15 meV per atom above another structure of this formula, one built by analogy with a form of Rb₂CrCl₄, in space group Cmce.", "The magnetic order is undecided, since the lowest states are too close to rank with confidence.", "The Cr ions lie on a symmetry axis and, by a rough count from the net moment, may have their d level partly filled, and no run started from a Jahn–Teller distortion that alternates from ion to ion. So r²SCAN+U+rVV10 could have missed a gap that needs such a distortion, or an order of the orbitals or charges.", "The crystal comes out as a metal with its U, which suits insulators: a U favours moments, and an order of charges or orbitals that would open a gap can be missed."]}, "run_times": {"this_property": ["r²SCAN single point (7 atoms, 64 k-points, spin-polarised, light settings): 10 s on 4 vCPUs (AMD EPYC).", "r²SCAN single point with exchange couplings (7 atoms, 512 k-points, spin-polarised): 7.0 min on 4 vCPUs (Intel Xeon).", "UppASD, classical Heisenberg Monte Carlo temperature scan with the model's ground state and spin waves (1 spin and 131 couplings per cell, supercells of some thousands of spins): 3.4 min on 2 vCPUs (AMD EPYC).", "Together these used 36 vCPU-minutes."]}}